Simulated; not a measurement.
{"formula": "Ni4PtCu4", "space_group": "I4/mmm", "property": "relaxed structure and formation energy", "method": {"name": "r²SCAN", "program": "dft", "known_error": "On magnetic metals in our tests, it missed measured formation enthalpies by 0.08 eV per atom and volumes by 2% on average. Its competing phases and elements may have used any of our builds. Put on one zero, their energies agreed within 0.13 meV per atom in nine of ten, but about one magnetic run in fifty ended in another state."}, "notes": ["A learned potential took the relaxation's first steps, and DFT finished it. No distortion of lower symmetry was looked for, except any that an order of spins or orbitals brings, so the crystal may be unstable against one.", "The values with spin–orbit coupling rest on a further run, with no atom moved and the spins started along c. All the others leave it out.", "The hull is built from a list of measured and predicted phases of these elements, in the same method. Most of those were relaxed by a learned potential and then loosely by DFT, which in a few left the potential's cell as it was.", "In our tests the cohesive energies of 22 transition metals missed by 0.4 eV per atom on average, and a compound carries its elements' errors in proportion.", "The states at the Fermi level are averaged over about 0.1 eV.", "The formation energy is relative to ferromagnetic fcc Ni, fcc Pt and fcc Cu.", "Our list of phases has no other structure of this formula, so none was compared."], "caution": "Some of these results are doubtful; see the notes after them.", "values": {"formation_energy_eV_per_atom": 0.009, "energy_above_hull_meV_per_atom": 81, "cohesive_energy_eV_per_atom": 4.42, "band_gap_eV": 0.0, "states_at_fermi_level_per_eV_per_atom": 0.78, "unenhanced_sommerfeld_coefficient_mJ_per_K2_per_mol_of_atoms": 1.84, "density_g_per_cm3": 10.99, "volume_Å3_per_atom": 11.48, "magnetic_order": "antiferromagnetic", "kind_of_order_is_decided_in_this_method": true, "net_moment_μB_per_formula_unit": 0.0, "formation_energy_with_spin_orbit_eV_per_atom": 0.009, "band_gap_with_spin_orbit_eV": 0.0, "states_at_fermi_level_with_spin_orbit_per_eV_per_atom": 0.84, "dimensions_of_bonding": 3, "is_polar": false, "nearest_neighbours_Å": {"Ni–Ni": 2.47, "Cu–Cu": 2.5, "Pt–Cu": 2.56}, "neighbours": {"Ni": "4 Ni (2 at 2.47 and 2 at 2.59 Å), 6 Cu (2 at 2.51 and 4 at 2.54 Å) and 2 Pt at 2.56 Å [cuboctahedron]", "Pt": "4 Cu at 2.56 Å and 8 Ni at 2.56 Å [cuboctahedron]", "Cu": "5 Cu (1 at 2.50 and 4 at 2.51 Å), 6 Ni (2 at 2.51 and 4 at 2.54 Å) and 1 Pt at 2.56 Å [cuboctahedron]"}, "shortest_distances_of_other_pairs_Å": {"Pt–Pt": 3.57}, "lowest_mixture_of_other_formulas": [{"formula": "Ni", "share_of_atoms": 0.444}, {"formula": "PtCu3", "space_group": "Pm-3m", "share_of_atoms": 0.333, "formation_energy_eV_per_atom": -0.158, "structure_is_from": "the Materials Project"}, {"formula": "PtCu7", "space_group": "Fm-3m", "share_of_atoms": 0.222, "formation_energy_eV_per_atom": -0.088, "structure_is_from": "Alexandria"}], "energy_above_that_mixture_meV_per_atom": 81}, "structure": {"cell": {"a": 7.608, "c": 3.57}, "sites": [["Ni", "8h", 0.3295, 0.3295, 0], ["Pt", "2a", 0, 0, 0], ["Cu", "8i", 0.336, 0, 0]], "relaxed_in": "r²SCAN", "before_relaxation": {"source": "a calculated one from the Alexandria database", "space_group": "I4/mmm", "cell": {"a": 7.715, "c": 3.585}, "sites": [["Ni", "8h", 0.3299, 0.3299, 0], ["Pt", "2a", 0, 0, 0], ["Cu", "8i", 0.3354, 0, 0]]}}, "notes_on_the_results": {"notes": ["DFT often gives a metal weak moments that the real one lacks, so this one's may not be real.", "In its magnetic order, a distortion shifts atoms by up to 0.01 Å, which is averaged out in the structure that is given."]}, "run_times": {"relaxation_and_ground_state": ["The learned potential PET-OMat, first guess at the structure, which DFT may not use (9 atoms): 10 s on 4 vCPUs (AMD EPYC).", "r²SCAN single point, 10 runs (9 atoms): from 13 s (81 k-points, spin-polarised) to 51 s (648 k-points, spin-polarised, light settings) on 4 vCPUs (AMD EPYC), summing to 4.5 min.", "r²SCAN single point, 20 runs (spin-polarised): from 11 s (9 atoms, 648 k-points, light settings) to 75 s (18 atoms, 648 k-points) on 16 vCPUs, summing to 10 min.", "r²SCAN relaxation (9 atoms, 375 k-points, 7 steps): 28 s on 4 vCPUs (AMD EPYC).", "r²SCAN relaxation, 3 runs (5 steps): from 14 s (9 atoms, 1,029 k-points) to 42 s (18 atoms, 192 k-points, spin-polarised) on 16 vCPUs (AMD EPYC), summing to 77 s.", "r²SCAN single point, 4 runs (18 atoms, 324 k-points, spin-polarised, light settings): 99 s to 4.0 min each on 16 vCPUs, summing to 10 min.", "r²SCAN single point with band energies (18 atoms, 648 k-points, bands at 195 k-points, spin-polarised): 89 s on 16 vCPUs (AMD EPYC).", "r²SCAN single point with density of states (18 atoms, 108 k-points, 864-point k-mesh for the density of states, spin-polarised): 42 s on 16 vCPUs (AMD EPYC).", "r²SCAN+SOC single point with density of states (18 atoms, 108 k-points, 864-point k-mesh for the density of states): 2.3 min on 16 vCPUs (AMD EPYC).", "Together these used 7.5 vCPU-hours."]}}